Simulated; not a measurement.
{"formula": "TlCrI4", "space_group": "C2/c", "property": "orbital make-up of the electronic states", "method": {"name": "r²SCAN+U+rVV10 (U = 1 eV on Cr), with Löwdin's projections of the states", "program": "our DFT code", "known_error": "In our tests on eleven compounds of Cr to Ni, VASP's U, which acts on other orbitals than our DFT code's, gave the d states 1 to 9 points more of the valence edge, in one made the lowest empty state another band's, and moved the d states' centre up by up to 0.4 eV and the anion's p down by up to 0.6 in the five where those were compared, while another choice of orbitals often changes a share by 10 to 60% of itself."}, "notes": ["Our DFT code projects the states on free atoms' orbitals, made orthogonal by Löwdin's method, and our own script averages over energy, so counts and shares are approximate.", "A shell's centre is the mean energy of the middle 80% of its filled states, over all its element's atoms, and its marks are the means around their 10% and 90% points. Its count includes its share of the bonds, so a formally empty shell has one too.", "Energies are from the valence-band top, and states are counted down to −17 eV. A shell may have gaps between its marks, so its centre is a mean and needn't be a level. Weight in a distant band can pull a mark far out, and the centre too.", "The U lowers the filled states of the shell that it acts on and raises the empty ones, so these figures depend on its size.", "The shares of the highest filled and the lowest empty state are means over any states that are degenerate with them. Those within 0.3 eV can differ, since a flatter band nearby can outweigh that state.", "The rest of the states lies in shells that aren't named, such as most elements' outer s, or in no orbital, as between the atoms. Most metals' empty p shells aren't projected on, so their neighbours' counts and shares take in part of that weight.", "These states are calculated without spin–orbit coupling, which would split I 5p and Tl 6p.", "The remaining notes are on the crystal's structure and ground state.", "In our tests on five chlorides and bromides, the gap in r²SCAN with a U was up to 1.5 eV too narrow.", "r²SCAN+U+rVV10 can choose the wrong magnetic order, or give one to a crystal that really has none."], "structure": {"cell": {"a": 10.757, "b": 14.956, "c": 7.068, "beta": 109.41}, "sites": [["Tl", "4e", 0, 0.2261, 0.25], ["Cr", "4e", 0, 0.5665, 0.25], ["I", "8f", 0.1503, 0.436, 0.1527], ["I", "8f", 0.1673, 0.3051, 0.7062]], "relaxed_in": "r²SCAN+U+rVV10 (U = 1 eV on Cr)", "starting_structure": "a calculated one from the Alexandria database"}, "values": {"filled_shells": {"Tl 6s": {"electrons_per_atom": 2.0, "centre_eV": -4.33, "lower_mark_eV": -5.1, "upper_mark_eV": -0.9}, "Tl 6p": {"electrons_per_atom": 0.9, "centre_eV": null, "lower_mark_eV": null, "upper_mark_eV": -0.9}, "Cr 3d": {"electrons_per_atom": 4.7, "centre_eV": -2.59, "lower_mark_eV": -3.9, "upper_mark_eV": -1.3}, "I 5p": {"electrons_per_atom": 5.3, "centre_eV": -1.96, "lower_mark_eV": -3.9, "upper_mark_eV": -0.5}}, "shares_within_0.3_eV_of_the_valence_band_top_percent": {"I 5p": 84, "Tl 6s": 11, "Cr 3d": 3, "Tl 6p": 1, "the rest": 1}, "shares_within_0.3_eV_of_the_conduction_band_bottom_percent": {"Cr 3d": 47, "I 5p": 46, "Tl 6p": 2, "the rest": 4}, "shares_of_the_highest_filled_state_percent": {"I 5p": 85, "Tl 6s": 13, "Cr 3d": 1, "the rest": 1}, "shares_of_the_lowest_empty_state_percent": {"Cr 3d": 51, "I 5p": 43, "Tl 6p": 1, "the rest": 5}}, "ground_state": {"method": "r²SCAN+U+rVV10", "program": "our DFT code", "energy_above_hull_meV_per_atom": 87, "magnetic_order": "antiferromagnetic"}, "notes_on_the_results": {"notes": ["Part of Tl 6p lies far down, among the s bands, which pull its lower mark down to −12.2 eV, and can pull its centre too, which comes out at −3.58 eV, so neither is given as a value."]}, "run_times": {"this_property": ["Our DFT code, r²SCAN+U+rVV10 single point with density of states (24 atoms, 36 k-points, 216-point k-mesh for the density of states, spin-polarised): 14 min on 16 vCPUs (Intel Xeon)."]}}